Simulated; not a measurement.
{"formula": "C7H8O2S", "space_group": "P2_1/c", "property": "relaxed structure and formation energy", "method": {"name": "r²SCAN+rVV10", "program": "dft", "known_error": "On molecular and organic crystals with hydrogen in our tests, none with a Hubbard U, it put 14 formation energies 0.1 eV per atom below their measured enthalpies, and made volumes 5% too small, on average. Its competing phases and elements may have used any of our builds. Put on one zero, their energies agreed within 0.13 meV per atom in nine of ten, but about one magnetic run in fifty ended in another state."}, "notes": ["The hull is built from a list of measured and predicted phases of these elements, in the same method. Most of those were relaxed by a learned potential and then loosely by DFT, which in a few left the potential's cell as it was.", "The formation energy leaves out zero-point energy, which matters with so much hydrogen.", "The cohesive energy is relative to free atoms, and not to free molecules.", "An organic compound can lie far above the hull and still keep, since its bonds change only over high barriers.", "The groups are judged by their atoms' distances, and leave out bonds to metals.", "A label such as C1 counts that element's sites, in the structure's order.", "The formation energy is relative to graphite, H₂ molecules, O₂ molecules and orthorhombic S₈.", "Our list of phases has no other structure of this formula, so none was compared.", "In a crystal of molecules, the gap in r²SCAN+rVV10 was typically 35 to 45% narrower than by G₀W₀ in our tests."], "values": {"formation_energy_eV_per_atom": -0.233, "energy_above_hull_meV_per_atom": 194, "cohesive_energy_eV_per_atom": 4.76, "band_gap_eV": 4.44, "gap_is_direct": false, "least_direct_gap_eV": 4.45, "density_g_per_cm3": 1.51, "volume_Å3_per_atom": 9.53, "magnetic_order": "none", "covalent_groups_of_non_metals_per_formula_unit": {"C7H8O2S": 1}, "dimensions_of_bonding": 0, "is_polar": false, "nearest_neighbours_Å": {"C–H": 1.08, "C–C": 1.39, "O–S": 1.45}, "neighbours": {"C1": "3 H at 1.09 Å and 1 S at 1.76 Å", "C2, C4, C5, C6 and C7": "1 H at 1.08 Å and 2 C at 1.39 Å (C–C–C 119 to 120°)", "C3": "2 C at 1.39 Å (122° apart) and 1 S at 1.77 Å", "H1, H2, H3, H4, H5, H6, H7 and H8": "1 C at 1.08 to 1.09 Å", "O1 and O2": "1 S at 1.45 Å", "S": "2 O at 1.45 Å (118° apart) and 2 C at 1.76 and 1.77 Å"}, "lowest_mixture_of_other_formulas": [{"formula": "H2O", "space_group": "R-3", "share_of_atoms": 0.333, "formation_energy_eV_per_atom": -1.067, "structure_is_from": "the Materials Project"}, {"formula": "C", "share_of_atoms": 0.333}, {"formula": "CH4", "space_group": "I-43m", "share_of_atoms": 0.278, "formation_energy_eV_per_atom": -0.258, "structure_is_from": "the Materials Project"}, {"formula": "S", "share_of_atoms": 0.056}], "energy_above_that_mixture_meV_per_atom": 194}, "structure": {"cell": {"a": 7.989, "b": 8.964, "c": 10.316, "beta": 111.83}, "sites": [["C", "4e", 0.0305, 0.238, 0.1234], ["C", "4e", 0.291, 0.6344, 0.7587], ["C", "4e", 0.3089, 0.7489, 0.8543], ["C", "4e", 0.3822, 0.1838, 0.5196], ["C", "4e", 0.3981, 0.069, 0.614], ["C", "4e", 0.4388, 0.5441, 0.7756], ["C", "4e", 0.4706, 0.7255, 0.4654], ["H", "4e", 0.0783, 0.1697, 0.6965], ["H", "4e", 0.0345, 0.72, 0.9828], ["H", "4e", 0.1401, 0.1625, 0.1292], ["H", "4e", 0.1642, 0.6168, 0.6721], ["H", "4e", 0.2546, 0.2031, 0.4349], ["H", "4e", 0.2824, -0.0011, 0.6017], ["H", "4e", 0.427, 0.0451, 0.2017], ["H", "4e", 0.4816, 0.6348, 0.5373], ["O", "4e", 0.04, 0.599, 0.1815], ["O", "4e", 0.1842, 0.5066, 0.4249], ["S", "4e", 0.1234, 0.6317, 0.3296]], "relaxed_in": "r²SCAN+rVV10", "before_relaxation": {"source": "a measured one from the Crystallography Open Database", "space_group": "P2_1/c", "cell": {"a": 8.172, "b": 9.095, "c": 10.844, "beta": 111.66}, "sites": [["C", "4e", 0.0104, 0.2435, 0.1148], ["C", "4e", 0.2995, 0.6347, 0.7633], ["C", "4e", 0.3151, 0.7458, 0.8552], ["C", "4e", 0.385, 0.1816, 0.5261], ["C", "4e", 0.3986, 0.0718, 0.616], ["C", "4e", 0.4433, 0.548, 0.7784], ["C", "4e", 0.4726, 0.7304, 0.4608], ["H", "4e", 0.039, 0.192, 0.66], ["H", "4e", 0.053, 0.719, 0.977], ["H", "4e", 0.112, 0.185, 0.131], ["H", "4e", 0.182, 0.626, 0.691], ["H", "4e", 0.28, 0.199, 0.455], ["H", "4e", 0.305, 0.013, 0.604], ["H", "4e", 0.433, 0.019, 0.207], ["H", "4e", 0.483, 0.655, 0.519], ["O", "4e", 0.0462, 0.6111, 0.1927], ["O", "4e", 0.19, 0.5148, 0.4196], ["S", "4e", 0.1323, 0.6394, 0.3329]]}}, "measured": ["The calculation began from the structure of COD 2000973 (Chaloner et al., Acta Crystallographica C, 1992, doi:10.1107/S0108270191012520)."], "notes_on_the_results": {"notes": ["DFT reaches this structure both by itself and after a learned potential has taken the relaxation's first steps. No distortion of lower symmetry was looked for, except any that an order of spins or orbitals brings, so the crystal may be unstable against one.", "Its volume ends 8% smaller than in the measured structure from which it began. The calculation leaves out thermal and zero-point expansion.", "The strongest bonds, judged by their lengths, form separate C₇H₈O₂S groups, and the shortest contact between those is H–O at 2.30 Å. Between atoms other than H it is C–O at 3.27 Å.", "No moments survive from a start with parallel spins.", "The band gap is indirect, from the zone-boundary point k = (0.5, 0, 0) to Γ. The least direct gap lies at Γ. Here k is in the reciprocal axes of the conventional cell."]}, "run_times": {"relaxation_and_ground_state": ["The learned potential PET-MAD, first guess at the structure, which DFT may not use (72 atoms): 29 s on 4 vCPUs (AMD EPYC).", "r²SCAN+rVV10 single point, 2 runs (72 atoms, 16 k-points, spin-polarised): 16 to 17 s each on 16 vCPUs.", "r²SCAN+rVV10 relaxation, 3 runs (72 atoms): from 16 s (60 k-points, 2 steps) to 38 s (16 k-points, 14 steps) on 16 vCPUs (AMD EPYC), summing to 80 s.", "r²SCAN+rVV10 single point with band energies, 2 runs (72 atoms, 16 k-points): 19 s (bands at 19 k-points) and 22 s (bands at 51 k-points) on 16 vCPUs.", "Together these used 43 vCPU-minutes."]}}